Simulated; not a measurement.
{"formula": "CaYON", "space_group": "P4/mmm", "property": "dielectric response", "method": {"name": "r²SCAN perturbation theory, at 0 K", "program": "dft", "known_error": "In our tests against measurements, in r²SCAN, electronic permittivities of main-group and closed-shell compounds were typically 4% too high (65 crystals), and static ones over 40 were from 6 to 130% too high, the largest worst (8, mostly measured at room temperature)."}, "notes": ["In our tests on crystals that have gaps under 1.5 eV and no Pb or Bi, the electronic permittivity was up to 40% off.", "The indices and the reflectance, at normal incidence, hold well below the gap and above the vibrations, and the polarisability is by Clausius and Mossotti's relation. A single permittivity is a mean over directions, and the single index and the reflectance follow from the mean electronic permittivity. The principal indices are listed lowest first, and the birefringence is their spread.", "Tensors have x along a and y in the plane of a and b, and a Born tensor is that of the atom at its site's listed position, with a row for each direction of the field.", "The listed frequencies are harmonic, at Γ and transverse, with each degenerate set given once. Stability away from Γ wasn't calculated.", "The remaining notes are on the crystal's structure and ground state.", "The gap in r²SCAN is typically 20 to 30% too narrow, by our tests."], "caution": "Some of these results are doubtful; see the notes after them.", "structure": {"cell": {"a": 3.424, "c": 4.867}, "sites": [["Ca", "1a", 0, 0, 0], ["Y", "1d", 0.5, 0.5, 0.5], ["O", "1c", 0.5, 0.5, 0], ["N", "1b", 0, 0, 0.5]], "relaxed_in": "r²SCAN", "starting_structure": "a calculated one from the Open Quantum Materials Database"}, "values": {"static_permittivity": 42.1, "electronic_permittivity": 6.11, "ionic_permittivity": 36.0, "refractive_index": 2.47, "principal_refractive_indices": [2.257, 2.574, 2.574], "birefringence": 0.317, "reflectance_below_the_gap": 0.18, "electronic_polarisability_Å3_per_formula_unit": 8.59, "static_permittivity_tensor": [[46.8, 0, 0], [0, 46.8, 0], [0, 0, 32.8]], "electronic_permittivity_tensor": [[6.63, 0, 0], [0, 6.63, 0], [0, 0, 5.09]], "born_charges_e": [{"site": "Ca", "mean": 2.39, "tensor": [[2.29, 0, 0], [0, 2.29, 0], [0, 0, 2.6]]}, {"site": "Y", "mean": 4.1, "tensor": [[4.46, 0, 0], [0, 4.46, 0], [0, 0, 3.37]]}, {"site": "O", "mean": -2.58, "tensor": [[-2.28, 0, 0], [0, -2.28, 0], [0, 0, -3.19]]}, {"site": "N", "mean": -3.91, "tensor": [[-4.47, 0, 0], [0, -4.47, 0], [0, 0, -2.77]]}], "infrared_active_frequencies_cm-1": [182, 182, 226, 312, 318, 437], "permittivity_that_each_adds": [9.72, 7.62, 16.6, 0.42, 1.49, 0.12], "other_optical_frequencies_cm-1": [], "highest_polar_longitudinal_frequency_cm-1": 571}, "ground_state": {"method": "r²SCAN", "program": "dft", "energy_above_hull_meV_per_atom": 51, "magnetic_order": "none"}, "notes_on_the_results": {"notes": ["The k-mesh may be coarse for the vibrations. It wasn't refined further, since a small error in their forces would change the static permittivity by under 4%.", "The least direct gap is only 1.12 eV in r²SCAN, whose gaps are usually too narrow, so the electronic permittivity and the figures that grow with it may be too large. In our tests r²SCAN's ε∞ was 7% above measurement in GaAs, but 29% in Cu₂O, whose band edge has d states.", "Of the 36.0 that the ions add to the mean permittivity, 16.6 comes from the vibration at 226 cm⁻¹ (kinetic energy 64% N and 34% Ca), 9.72 from that at 182 cm⁻¹ (44% Y, 32% Ca and 17% N) and 7.62 from that at 182 cm⁻¹ (56% O and 32% Y). The polar vibrations' mean frequency, weighted by what each adds and taken over inverse squares, is 204 cm⁻¹.", "The lowest optical vibration's kinetic energy is 44% Y, 32% Ca and 17% N, and the highest one's 73% N and 24% O.", "The structure's symmetry forbids piezoelectricity."]}, "run_times": {"this_property": ["r²SCAN DFPT Γ-point phonons, permittivity and Born charges with their ground state (4 atoms, 392 k-points, 1,521-point k-mesh for the density and further k-points of its own for the field's response): 41 s on 4 vCPUs (Intel Xeon)."]}}